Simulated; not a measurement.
{"formula": "Cr4GeAsN2", "space_group": "P-6m2", "property": "plasma frequency and Fermi velocity", "method": {"name": "r²SCAN", "program": "The DFT code and BoltzTraP2 26.3.1", "known_error": "In our tests on 28 metals, its plasma frequencies missed the measured ones by 13% in the median and were mostly too high, most of all in the magnets Fe and FeSn, at 1.7 and 2.6 times the measured."}, "notes": ["BoltzTraP2 interpolated the bands from 273 irreducible k-points. The sums over the Fermi surface are at 300 K, without spin–orbit coupling. The plasma frequency is Drude's, unscreened. All electrons are taken to have one mean free path λ, which isn't calculated. Correlations that make electrons heavier are left out.", "These are the figures of the magnetic order that is given, and can change much with that order.", "The remaining notes are on the crystal's structure and ground state.", "r²SCAN can give a metal moments that are too large, or that the real one lacks, and can choose the wrong order."], "values": {"plasma_frequency_eV": 2.41, "rms_fermi_velocity_1e5_m_per_s": 4.35, "resistivity_times_mean_free_path_1e-16_ohm_m2": 38.1, "lowest_plasma_frequency_eV": 0.89, "highest_plasma_frequency_eV": 2.88, "resistivity_times_mean_free_path_along_best_axis_1e-16_ohm_m2": 26.6, "resistivity_times_mean_free_path_along_worst_axis_1e-16_ohm_m2": 288}, "structure": {"cell": {"a": 3.078, "c": 11.645}, "sites": [["Cr", "2g", 0, 0, 0.3477], ["Cr", "2h", "1/3", "2/3", 0.1715], ["Ge", "1a", 0, 0, 0], ["As", "1d", "1/3", "2/3", 0.5], ["N", "2i", "2/3", "1/3", 0.2512]], "relaxed_in": "r²SCAN", "starting_structure": "a calculated one from the Open Quantum Materials Database"}, "ground_state": {"method": "r²SCAN", "program": "dft", "energy_above_hull_meV_per_atom": 140, "magnetic_order": "antiferromagnetic"}, "notes_on_the_results": {"notes": ["The plasma frequency is 2.88 eV in the ab plane and 0.89 along c, with a root mean square of 2.41. On their own k-mesh, these sums have 0.14 states per eV and atom at the Fermi level.", "The resistivity times λ is 26.6 × 10⁻¹⁶ Ω m² in the ab plane and 288 along c, with a harmonic mean of 38.1."]}, "run_times": {"this_property": ["r²SCAN single point with band energies, 5 runs (16 atoms, 768 k-points, spin-polarised): from 21 s (bands at 96 k-points) to 59 s (bands at 273 k-points) on 16 vCPUs, summing to 3.6 min.", "BoltzTraP2, band interpolation and Boltzmann transport, 3 runs (16 atoms, 14 bands): from 5 s (54 irreducible k-points) to 5 s (273 irreducible k-points) on 4 vCPUs (AMD EPYC), summing to 15 s.", "Together these used 59 vCPU-minutes."]}}